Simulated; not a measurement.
{"formula": "NaLuP2S6", "space_group": "P-1", "property": "band gap", "method": {"name": "HSE06, without phonons or spin–orbit coupling, but for the values that name the coupling", "program": "dft", "known_error": "In our tests on 150 semiconductors to which it gave 1 to 4 eV, HSE06 missed the measured gap by 0.3 eV on average, and was up to about 1 eV too narrow in ionic ones."}, "notes": ["Coordinates of k are in the reciprocal axes of the conventional cell."], "values": {"band_gap_eV": 3.56, "gap_type": "indirect, but nearly direct", "valence_top_at": "zone-boundary point k = (0.5, 0.5, 0)", "conduction_bottom_at": "zone-boundary point k = (0.5, 0, 0.5)", "least_direct_gap_eV": 3.59, "least_direct_gap_at": "zone-boundary point k = (0.5, 0.5, 0)", "band_gap_with_spin_orbit_eV": 3.56}, "structure": {"cell": {"a": 6.839, "b": 7.043, "c": 9.269, "alpha": 86.8, "beta": 87.64, "gamma": 88.15}, "sites": [["Na", "2i", 0.031, 0.1074, 0.228], ["Lu", "2i", 0.4644, 0.6165, 0.2387], ["P", "2i", 0.1537, 0.5358, 0.5217], ["P", "2i", 0.4335, 0.8924, 0.9354], ["S", "2i", 0.1634, 0.5259, 0.7405], ["S", "2i", 0.1996, 0.7968, 0.0565], ["S", "2i", 0.2048, 0.7919, 0.4236], ["S", "2i", 0.3302, 0.3339, 0.4325], ["S", "2i", 0.355, 0.3199, 0.0581], ["S", "2i", 0.3758, 0.0244, 0.7437]], "relaxed_in": "r²SCAN", "starting_structure": "a measured one from the Crystallography Open Database"}, "ground_state": {"method": "r²SCAN", "program": "dft", "energy_above_hull_meV_per_atom": 0, "band_gap_eV": 2.9, "magnetic_order": "none"}, "notes_on_the_results": {"notes": ["Spin–orbit coupling doesn't change the gap in r²SCAN on this structure, and so is taken not to change HSE06's."]}, "run_times": {"this_property": ["HSE06 single point with band energies (20 atoms, 24 k-points, bands at 3 k-points): 2.9 min on 32 vCPUs (AMD EPYC).", "r²SCAN+SOC single point with band energies (20 atoms, 24 k-points, with a search for the band edges): 17 min on 16 vCPUs (Intel Xeon).", "Together these used 6.1 vCPU-hours.", "Of these, the runs added for a study of the band edges with spin–orbit coupling used 4.5 vCPU-hours."]}}